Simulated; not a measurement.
{"formula": "Na2ZrOsO6", "space_group": "Fm-3m", "property": "Bader charges", "method": {"name": "r²SCAN, with Bader's analysis of the density", "program": "our DFT code", "known_error": "In our tests on over 100 crystals, our DFT code's and VASP's mean charges of an element differed by 0.01 e in the median, and by about 0.3 e at most, in perchlorates, where our DFT code's match a calculation with all the electrons."}, "notes": ["A Bader charge is not an oxidation state: in a salt it's usually smaller, and in an alloy it also counts how the atoms share the space.", "Our own script averages the atoms' charges, and gives any maximum of the density on a bond between two like atoms of a non-metal or metalloid to those atoms.", "Electrons between the atoms, as in an electride, count as an atom's unless the density has a maximum there.", "The values leave out spin–orbit coupling.", "The remaining notes are on the crystal's structure and ground state.", "Without a U, r²SCAN can turn an insulating oxide or halide with moments into a metal.", "The magnetic orders were compared without spin–orbit coupling, which is strong on Os, and can change which is lowest.", "r²SCAN can give a metal moments that are too large, or that the real one lacks, and can choose the wrong order."], "values": {"mean_charges_e": {"Na": 0.91, "Zr": 2.64, "Os": 2.66, "O": -1.19}, "mean_basin_volumes_Å3": {"Na": 9.0, "Zr": 9.9, "Os": 9.7, "O": 14.4}}, "structure": {"cell": {"a": 7.919}, "sites": [["Na", "8c", 0.25, 0.25, 0.25], ["Zr", "4a", 0, 0, 0], ["Os", "4b", 0.5, 0.5, 0.5], ["O", "24e", 0.2607, 0, 0]], "relaxed_in": "r²SCAN", "starting_structure": "a calculated one from the Open Quantum Materials Database"}, "ground_state": {"method": "r²SCAN", "program": "our DFT code", "energy_above_hull_meV_per_atom": 36, "magnetic_order": "antiferromagnetic"}, "run_times": {"this_property": ["Our DFT code, r²SCAN single point with Bader charges (20 atoms, 512 k-points, spin-polarised): 26 s on 16 vCPUs (AMD EPYC)."]}}